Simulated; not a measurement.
{"formula": "KTmSiS4", "space_group": "P2_1", "property": "band gap", "method": {"name": "HSE06, without phonons or spin–orbit coupling", "program": "our DFT code", "known_error": "In our tests on six semiconductors with 4f electrons in the core, HSE06's gap was narrower than the measured one, mostly an edge of absorption, by 0.35 eV on average and by up to 0.6."}, "notes": ["HSE06's band edges were sought on its k-mesh, at points where the ground state's bands lie at or near their edges, and where its own levels pointed to a narrower gap. So a place that symmetry doesn't fix is usually taken from those bands, and is only rough.", "Real 4f levels can lie within the gap, and absorb light below it.", "Coordinates of k are in the reciprocal axes of the conventional cell.", "The remaining notes are on the crystal's structure and ground state.", "Tm is calculated as trivalent, with its 4f electrons held in the core, so their moment and levels are left out. Its PAW file is pslibrary's, regenerated with an added f projector that was set by agreement with VASP.", "Tm's empty 4f level may really lie below the conduction band, and narrow the gap."], "structure": {"cell": {"a": 6.337, "b": 6.58, "c": 8.572, "beta": 107.47}, "sites": [["K", "2a", 0.2336, 0, 0.4358], ["Tm", "2a", 0.2702, 0.0221, 0.9505], ["Si", "2a", 0.2776, 0.4836, 0.1724], ["S", "2a", 0.0738, 0.4258, 0.9311], ["S", "2a", 0.0786, 0.485, 0.3285], ["S", "2a", 0.4774, 0.7492, 0.1977], ["S", "2a", 0.4786, 0.7513, 0.782]], "relaxed_in": "r²SCAN", "starting_structure": "a guess, made by putting other elements into another crystal's structure, and relaxing or resizing it with learned potentials"}, "values": {"band_gap_eV": 3.96, "gap_type": "indirect", "valence_top_at": "near k = (0.31, 0, −0.61)", "conduction_bottom_at": "near k = (0.45, 0, −0.15)", "least_direct_gap_eV": 4.0, "least_direct_gap_at": "zone-boundary point k = (0.5, 0, −0.5)"}, "ground_state": {"method": "r²SCAN", "program": "our DFT code", "energy_above_hull_meV_per_atom": 0, "band_gap_eV": 3.33, "magnetic_order_without_4f_moments": "none"}, "notes_on_the_results": {"notes": ["At their nearest, the two edges' k-points lie 0.27 Å⁻¹ apart."]}, "run_times": {"this_property": ["Our DFT code, HSE06 single point with band energies (14 atoms, 18 k-points, bands at 8 k-points): 2.8 min on 16 vCPUs (Intel Xeon)."]}}